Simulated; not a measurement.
{"fragment": "N2", "formula": "N2", "covered_by": "cymene*, 1 in the cell, or 0.6 a nm²", "abbreviations": {"cymene": "p-cymene, C10H14"}, "face": "Ru(0001)", "about": "Part of a network of reactions for the thermal atomic layer deposition of Ru on itself. The slab was cut from the crystal at rev-vdW-DF2's lattice (a = 2.711, c = 4.276 Å), and is 6.4 Å thick, with its lowest 50% of atoms held. In rev-vdW-DF2's tests of this slab with Cl, CO and an adatom, a finer k-mesh than the energies' moved an energy of adsorption by up to 0.01 eV (0.5%), a wider cell (where the site was the same) by 0.01 eV (0.6%), and more held layers by 0.07 eV (3.3%), where the percentages are of those energies' mean size.", "method": "Plane-wave PAW DFT in our DFT code. rev-vdW-DF2 made the structures and vibrations, from starts that learned potentials proposed, and r²SCAN+rVV10, optB88-vdW and RPBE are single points on those structures. optB88-vdW is close kin to rev-vdW-DF2, so their agreement shows little. RPBE has no dispersion, so it binds large fragments too weakly, to the slab and to each other. A star marks what is adsorbed. Energies are electronic, with no zero-point energy unless they say so. PET-MAD ran with D3 dispersion. The slab is Ru100, with its lowest 50 atoms held, in a cell of 1.59 nm² by 25 Å, with a dipole correction. Its k-mesh is 2×2 shifted for structures and 3×3 shifted for energies, which are extrapolated from a Gaussian smearing of 0.2 eV. Each energy had a search for lower electronic states. rev-vdW-DF2's also tested for a magnet, and the other methods have spin only where it found one. In a bond or a structure the slab's atoms are marked (s) and the layer's (l), and z is from the slab's highest atom under the layer alone. Atoms count as bonded within 1.22 times the sum of their covalent radii plus 0.1 Å, and hollows of different stacking aren't told apart. Wavenumbers are with the slab held still, so by the reduced mass the stretch of a bond to one of its atoms is too low, by up to about half where that atom is much the lighter. The layer is held still too, so the stretch of a heavy atom's bond to one of its light atoms can be several times too low. The layer's copies are spectators, and whatever the equation names is added to them. Every structure has that same count, which stay whole on the slab but are arranged anew, and its energy is taken against the layer alone, as its own search arranged it, which needn't be the lowest way. What is added can squeeze the spectators into the rest of a small cell, which can cost more than on a wide face at this coverage. Only a metal atom that is added, bare or in a complex, may bond to spectators, and not if one of its ligands is their like. Any other bond to one counts as another species, and so as another step. Whether such a layer would form, or last at a process's temperature, isn't tested here.", "the_layer_alone_in_rev-vdW-DF2": {"copies_by_their_bonds": {"C to 1 Ru (×5); H to 1 Ru": 1}}, "known_errors": ["Against 9 binding energies of H, O and small molecules on Ru, Rh and Ir, derived from measurements, the mean absolute error was 0.33 eV (29% of the mean size) in rev-vdW-DF2, 0.49 (43%) in r²SCAN+rVV10, 0.33 (29%) in optB88-vdW and 0.29 (25%) in RPBE. In rev-vdW-DF2, all of them were too strong. RPBE's error is mostly that of NH₃ and two alkanes, which it binds too weakly or not at all. In rev-vdW-DF2, 7 differences between them of over 0.2 eV (0.61 on average) were 25% off, and 100% had the right sign. So rev-vdW-DF2 missed our pass mark (0.2 eV and 25%, with differences under 50% off and 85% right in sign). Trends between faces are barely tested. No measured case had a halogen, a precursor or a large ligand, or was on Mo or a compound.", "That check is of clean faces. Among spectators only two values were checked, water's binding among O on Ru and CO's barrier to burning among O on Rh (with 0.44 of a layer, against the measured 0.5), and the mean absolute error was 0.18 eV (20% of the mean size) in rev-vdW-DF2, 0.33 (37%) in r²SCAN+rVV10, 0.18 (21%) in optB88-vdW and 0.27 (30%) in RPBE. These are too few for a pass.", "A lower arrangement may exist. A fragment that is no step's reactant has seldom had such a start.", "Of 161 random states and tops on covered faces, a search twice as long from another seed found one lower by over 0.1 eV for 29 (18%), by 1.12 eV at most, and only a higher one for 25. It found one for 1 of the 2 that had none.", "In 14 random cases with no spin in the narrower cells, VASP's r²SCAN+rVV10 gave the saddles' heights over their two ends within 0.008 eV of this program's on average (1.0% of their mean size), and 0.04 eV at worst."], "search": "The learned potential PET-MAD relaxed 73 starts, and then 32 changes to the lowest. Another learned potential relaxed the lowest again. DFT relaxed 4 of the proposed structures.", "reaction": "N2(g) → N2*", "its_energy_eV": {"covered": {"rev-vdW-DF2": -0.75, "r²SCAN+rVV10": -0.84, "optB88-vdW": -0.76, "RPBE": -0.26, "range": "0.58 eV, 89% of their mean size (0.09 eV without RPBE)", "signs": "agree"}, "clean": {"rev-vdW-DF2": -0.74, "r²SCAN+rVV10": -0.84, "optB88-vdW": -0.73, "RPBE": -0.31}}, "rise_from_the_clean_face_eV": {"rev-vdW-DF2": -0.01, "r²SCAN+rVV10": 0.0, "optB88-vdW": -0.03, "RPBE": 0.05, "range": "0.08 eV, of values near zero (0.03 eV without RPBE)", "signs": "too near zero to tell"}, "in_rev-vdW-DF2": {"bonded": "N to 1 Ru", "bonded_on_the_clean_face": "N to 1 Ru", "bonds_to_the_slab_Å": {"N2–Ru(s)": [1.96]}, "own_bonds_Å": {"N1–N2": 1.12}, "bader_charge_e": -0.29, "bader_charges_e": {"N1": -0.0, "N2": -0.29}, "work_function_eV": {"the_layer_alone": 4.25, "with_it": 4.34}, "wavenumbers_cm-1": "68 80 347 358 364 2094", "to_the_nearest_spectators_Å": ["N1–C(l) 3.56"], "structure_Å": "N1 0.00 0.00 3.15; N2 0.01 -0.04 2.02; Ru(s) 0.00 -0.09 0.07; C(l) 0.59 -3.50 3.29"}, "notes": ["Some of the clean face's values are from a cell of another width."], "run_times": ["a search for a fragment's layers with the learned potential PET-MAD (244 atoms): 3,726 s on 16 vCPUs (AMD EPYC).", "anneals by molecular dynamics, and relaxations with a learned potential, and not DFT (124 atoms): 136 s on one shared H100.", "relaxations with a learned potential, and not DFT, 2 runs (124 to 126 atoms): 2 to 3 s each on one shared H100.", "rev-vdW-DF2 relaxation of a slab in our DFT code, 9 runs (124 to 126 atoms): 252 to 957 s each on 16 vCPUs (AMD EPYC).", "a run of our DFT code that needed more memory (124 atoms): 637 s on 16 vCPUs (AMD EPYC).", "rev-vdW-DF2 single point on a slab in our DFT code, with a search for lower electronic states (124 atoms): 344 s on 32 vCPUs (AMD EPYC).", "a search for a fragment's poses with the learned potential PET-MAD (102 atoms): 145 s on 16 vCPUs (Intel Xeon).", "a search for a fragment's poses among spectators with the learned potential PET-MAD (126 atoms): 397 s on 16 vCPUs (Intel Xeon).", "r²SCAN+rVV10 single point on a slab in our DFT code, with a search for lower electronic states, 2 runs (124 to 126 atoms): 345 to 696 s each on 16 vCPUs (AMD EPYC, Intel Xeon).", "optB88-vdW single point on a slab in our DFT code, with a search for lower electronic states, 2 runs (124 to 126 atoms): 95 to 166 s each on 16 vCPUs (AMD EPYC).", "RPBE single point on a slab in our DFT code, with a search for lower electronic states, 2 runs (124 to 126 atoms): 77 to 87 s each on 16 vCPUs (AMD EPYC).", "rev-vdW-DF2 single point on a slab in our DFT code, with a search for lower electronic states, 2 runs (124 to 126 atoms): 85 to 3,071 s each on 16 vCPUs (AMD EPYC, Intel Xeon).", "rev-vdW-DF2 force constants of an adsorbate by finite differences in our DFT code (126 atoms): 383 s on 16 vCPUs (AMD EPYC)."]}